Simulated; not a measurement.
{"formula": "Zr2RhZn3", "space_group": "R-3m", "property": "magnetic ground state among collinear orders", "method": {"name": "r²SCAN", "program": "dft", "known_error": "On metals with no moment on V to Ni or in an f shell in our tests, it told rightly whether a magnet has a net moment or is an antiferromagnet in 4 of 7, gave moments to 7 of 18 that have no magnetic order, and made weak magnets' moments several times too large. Its competing phases and elements may have used any of our builds. Put on one zero, their energies agreed within 0.13 meV per atom in nine of ten, but about one magnetic run in fifty ended in another state."}, "notes": ["The moments are spins alone, and a site's is that within a sphere whose radius is about 0.4 of its atom's shortest bond.", "The polarisation is averaged over about 0.1 eV.", "r²SCAN can give a metal moments that are too large, or that the real one lacks, and can choose the wrong order."], "caution": "Some of these results are doubtful; see the notes after them.", "structure": {"cell": {"a": 5.15, "c": 12.825}, "sites": [["Zr", "6c", 0, 0, 0.3742], ["Rh", "3a", 0, 0, 0], ["Zn", "9d", 0.5, 0, 0.5]], "relaxed_in": "r²SCAN", "starting_structure": "a calculated one from the Alexandria database"}, "values": {"magnetic_order": "ferromagnetic", "kind_of_order_is_decided_in_this_method": true, "net_moment_μB_per_formula_unit": 1.46, "magnetisation_T": 0.17, "site_moments_μB": {"Zr": 0.48, "Rh": -0.04}, "spin_polarisation_at_fermi_level_percent": 9, "list_of_orders": [{"order": "parallel spins", "energy_meV_per_magnetic_atom": 0}, {"order": "spins opposed in none of the Zr–Zr pairs at 3.15 Å and all at 3.23 Å (0.3 μB on Zr)", "energy_meV_per_magnetic_atom": 19.1}, {"order": "spins opposed in 1/6 of the Zr–Zr pairs at 3.15 Å and half at 3.23 Å (0.3 μB on Zr)", "energy_meV_per_magnetic_atom": 19.5}, {"order": "spins opposed in 2/3 of the Zr–Zr pairs at 3.15 Å and none at 3.23 Å (0.2 μB on Zr)", "energy_meV_per_magnetic_atom": 23}]}, "ground_state": {"method": "r²SCAN", "program": "dft", "energy_above_hull_meV_per_atom": 94}, "notes_on_the_results": {"notes": ["By their coarse meshes of k-points, the list's energies can be several meV off.", "This is the lowest state found from ten collinear starts. The list's distances and energies, per Zr, are from rougher runs with fewer k-points, on the structure relaxed from parallel spins. With the full k-points, and relaxed only where that promised a gain, the best other state lies 19.5 meV per Zr higher. The list leaves out further states, from +28 up."]}}